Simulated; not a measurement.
{"formula": "NbMn3", "space_group": "R-3m", "property": "altermagnetism and spin splitting", "method": {"name": "r²SCAN", "program": "dft", "known_error": "Its classing of a given order agreed with a second analysis for all 137 antiferromagnets in our tests, so it is as sure as the calculated order and structure."}, "notes": ["The remaining notes are on the crystal's structure and ground state.", "r²SCAN can give a metal moments that are too large, or that the real one lacks, and can choose the wrong order.", "r²SCAN's large moments on Mn made several metals' volumes over 5% too large in our tests."], "caution": "The crystal's structure or ground state is in some doubt; see the notes after the results.", "structure": {"cell": {"a": 5.001, "c": 24.087}, "sites": [["Nb", "3a", 0, 0, 0], ["Nb", "6c", 0, 0, 0.1409], ["Mn", "3b", 0, 0, 0.5], ["Mn", "6c", 0, 0, 0.3366], ["Mn", "18h", 0.1617, 0.8383, 0.2479]], "relaxed_in": "r²SCAN", "starting_structure": "a calculated one from the Alexandria database"}, "values": {"is_altermagnet": false, "largest_spin_moment_within_a_sphere_μB": 3.2}, "ground_state": {"method": "r²SCAN", "program": "dft", "energy_above_hull_meV_per_atom": 122, "magnetic_order": "antiferromagnetic"}, "notes_on_the_results": {"notes": ["In the calculated order, spins are opposed in 2/3 of the Mn3–Mn3 pairs at 2.43 Å and in all of the Mn1–Mn3 pairs at 2.46 Å. An element's sites are numbered as they come in the structure. The real crystal's pattern can be another.", "It isn't an altermagnet, since a translation takes one spin's atoms to the other's, which makes the two spins' bands the same at every k-point. None of the orders that were searched is one.", "The remaining notes are on the crystal's structure and ground state.", "Another structure of this formula, one built by analogy with a form of NbNi₃, in space group Pmmn, lies 21 meV per atom below the crystal.", "In its magnetic order, a distortion strains the crystal by up to 1.5% and shifts atoms by up to 0.09 Å, which is averaged out in the structure that is given."]}}